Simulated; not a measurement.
{"material": "Pm-3m ZrIr₃(110) on P2₁/m Nb₂Se₃(10-1)", "family": "joints between two conductors", "design": {"substrate": "Nb2Se3", "film": "ZrIr3", "fit": 1}, "method": "One abrupt interface between two stoichiometric slabs in vacuum, at 0 K, with the film strained to the substrate. Indices are on the axes of each space group's standard setting. Each crystal was relaxed beforehand in r²SCAN+rVV10 in VASP. The learned potential PET-MAD ranked its faces and endings, and with D3 chose the arrangement, and but for magnetic metals and some other magnets set the film's thinning and inner displacements and each slab's far face, which DFT holds as they are. r²SCAN+rVV10 in our DFT code (PAW, 480 eV, dipole correction) relaxed up to 6 Å on each side of the interface, and the same atoms of each slab alone, for up to three pairs of endings. The values are those of the pair with the highest work of separation less the cost of its two cuts, which is the potential's less what the bare slabs gain in DFT.", "check_against_measurements": {"summary": "The works were compared with published values for 30 pairs. The 6 pairs of solid elements, whose values rest on estimated surface energies, were 0.27 J/m² off (root mean square), but the 24 of a metal on a carbide, nitride or boride, mostly measured as liquid drops and then raised by 28% (the median by which the solid metals' calculated surface energies exceed their liquids' measured surface tensions), were 1.3 J/m² too high on average, and their differences hardly beat predicting none (1.15 against 1.26 J/m²). The work functions of 41 faces, nearly all of elements, were 0.31 eV off, and 0.11 eV too low on average. Works between other compounds, and the distance, are unchecked. About a fifth of the library was added after this comparison: most of its magnets, ordered alloys and semimetals, every crystal of over 24 atoms, and those with Pr, Nd or a noble gas.", "properties": {"work of separation": {"bar": "missed, with an error in a change of 1.18 J/m², against a bar of 0.45 and 1.44 for predicting no change", "least_change_taken_as_resolved": "1.45 J/m²"}, "contact potential": {"bar": "missed, with an error in a change of 0.41 eV, against a bar of 0.30 and 0.82 for predicting no change", "least_change_taken_as_resolved": "0.45 eV"}}}, "warnings": ["Nothing tests how far the two crystals would react in time, or whether this interface could be grown. Other faces, endings or oxygen contents can give very different values."], "substrate": {"formula": "Nb2Se3", "space_group": "P2_1/m", "lattice_lengths_A": [6.554, 3.453, 9.237], "face": "(10-1)", "cells_in_the_ending": 1, "outer_planes_before_relaxing": "Se₂, NbSe at 0.6 Å, Nb₂ at 1.8 Å, NbSe at 3.1 Å", "on_the_relaxed_bare_face": "each element's outermost atom lies at a depth of 0.0 Å for Se and 1.0 Å for Nb", "bare_work_function_eV": 4.84}, "film": {"formula": "ZrIr3", "space_group": "Pm-3m", "lattice_lengths_A": [3.943, 3.943, 3.943], "face": "(110)", "cells_in_the_ending": 1, "outer_planes_before_relaxing": "Ir₂, ZrIr at 1.4 Å, Ir₂ at 2.8 Å", "on_the_relaxed_bare_face": "each element's outermost atom lies at a depth of 0.0 Å for Ir and 1.2 Å for Zr", "note": "The lattice lengths are the unstrained crystal's, and the bare levels the strained film's.", "bare_work_function_eV": 4.74}, "fit": "3 cells of ZrIr₃(110) on 2 of Nb₂Se₃(10-1), with [1-11] along [010], in 68.8 Å² and 100 atoms; the film is strained by +3.2% and +1.1% in the plane and −0.9% along its normal", "values": {"work_of_separation_J_per_m2": 2.07, "shortest_distance_across_A": 2.33, "contact_potential_eV": -0.1}, "standard_errors": {}, "definitions": {"work_of_separation_J_per_m2": "The energy to part the interface into two relaxed slabs, with the film still strained.", "shortest_distance_across_A": "The shortest distance between an atom of the substrate and one of the film.", "contact_potential_eV": "The film's work function less the substrate's, on the bare faces that join."}, "search": ["the learned potential PET-MAD, with D3's dispersion, relaxed 32 placings of 2 pairs of endings, and has a work of separation of 2.31 J/m² for this one", "Nb₂Se₃ ends, before relaxing and in one cell of its face, in Se₂, NbSe at 0.6 Å, Nb₂ at 1.8 Å, NbSe at 3.1 Å", "ZrIr₃ ends, before relaxing and in one cell of its face, in Ir₂, ZrIr at 1.4 Å, Ir₂ at 2.8 Å"], "other_endings": ["in the same DFT with ZrIr₃ ending in ZrIr, Ir₂ at 1.4 Å, ZrIr at 2.8 Å, which ranks 0.51 J/m² behind: contact potential −0.89 eV and work of separation 1.58 J/m², with a bare work function of 3.95 eV for ZrIr₃ and Ir–Se nearest across (its joined cell's furthest atom, of Se, moved 0.27 Å)"], "bonding": "shortest distance across 2.33 Å (Ir–Se, the film's atom first); contacts within 1.17 times their covalent radii and 0.7 Å of both atoms' shortest: Ir–Se 10.2 per nm² at 2.33–2.61 Å, Ir–Nb 1.5 per nm² at 2.58 Å, Zr–Se 1.5 per nm² at 3.15 Å", "structure": {"cell_A": [[6.906, 0.0, 0.0], [0.0, 9.964, 0.0], [0.0, 0.0, 38.4]], "symbols": "Se Se Se Nb Nb Nb Nb Se Se Se Se Se Se Nb Nb Nb Nb Se Se Se Se Se Se Nb Nb Nb Nb Se Se Se Se Se Se Nb Nb Nb Nb Se Se Se Zr Ir Ir Ir Zr Ir Ir Ir Zr Ir Ir Ir Zr Ir Ir Ir Zr Ir Ir Ir Zr Ir Ir Ir Zr Ir Ir Ir Zr Ir Ir Ir Zr Ir Ir Ir Zr Ir Ir Ir Zr Ir Ir Ir Zr Ir Ir Ir Zr Ir Ir Ir Zr Ir Ir Ir Zr Ir Ir Ir", "substrate_atoms": 40, "positions_from_the_learned_potential_A": [[0.87, 9.72, 7.53], [2.59, 6.45, 7.39], [0.87, 3.46, 7.89], [2.6, 1.62, 8.35], [2.59, 8.32, 9.1], [0.86, 5.9, 9.23], [0.87, 2.66, 10.4], [2.59, 0.77, 10.69], [0.87, 7.8, 10.9], [2.59, 4.66, 11.05], [0.87, 2.53, 13.19], [2.6, 9.31, 13.5], [0.86, 6.43, 13.85], [2.47, 4.46, 14.06], [2.37, 1.33, 15.03], [0.72, 8.79, 15.22], [0.98, 5.55, 16.33], [2.58, 3.58, 16.59], [0.78, 0.72, 17.07], [2.62, 7.6, 16.56], [4.32, 9.72, 7.53], [6.04, 6.45, 7.39], [4.32, 3.46, 7.89], [6.05, 1.62, 8.35], [6.04, 8.32, 9.1], [4.31, 5.9, 9.23], [4.32, 2.66, 10.4], [6.05, 0.77, 10.69], [4.32, 7.8, 10.9], [6.05, 4.66, 11.05], [4.31, 2.56, 13.35], [6.1, 9.38, 13.3], [4.35, 6.24, 13.77], [6.19, 4.48, 14.06], [6.28, 1.34, 15.01], [4.55, 8.63, 15.09], [4.15, 5.5, 16.26], [6.01, 3.61, 16.46], [4.34, 0.64, 16.53], [5.98, 7.46, 16.94], [6.86, 1.48, 31.01], [4.56, 3.13, 30.94], [2.25, 2.31, 29.8], [6.86, 3.96, 29.8], [4.56, 3.14, 28.32], [6.86, 1.47, 28.38], [6.87, 3.96, 26.98], [2.25, 2.31, 26.98], [6.86, 1.47, 25.59], [4.56, 3.13, 25.59], [2.26, 2.31, 24.21], [6.86, 3.96, 24.21], [4.55, 3.14, 22.8], [6.87, 1.48, 22.82], [6.87, 3.96, 21.43], [2.24, 2.31, 21.42], [6.84, 1.5, 20.03], [4.54, 3.15, 19.99], [2.27, 2.21, 18.71], [6.8, 4.08, 18.75], [2.26, 4.8, 31.01], [6.86, 6.46, 30.94], [4.56, 5.63, 29.8], [2.26, 7.28, 29.8], [6.86, 6.46, 28.32], [2.26, 4.79, 28.38], [2.26, 7.28, 26.98], [4.55, 5.63, 26.98], [2.26, 4.8, 25.59], [6.86, 6.46, 25.59], [4.56, 5.63, 24.21], [2.26, 7.29, 24.21], [6.86, 6.46, 22.82], [2.25, 4.78, 22.82], [2.29, 7.26, 21.49], [4.53, 5.64, 21.5], [2.27, 4.77, 20.0], [6.9, 6.46, 20.06], [4.67, 5.61, 18.78], [2.2, 7.29, 18.85], [4.56, 8.12, 31.01], [2.26, 9.78, 30.94], [6.86, 8.95, 29.8], [4.56, 0.64, 29.8], [2.25, 9.78, 28.32], [4.56, 8.12, 28.38], [4.57, 0.64, 26.98], [6.85, 8.95, 26.98], [4.56, 8.12, 25.59], [2.26, 9.78, 25.59], [6.86, 8.95, 24.21], [4.56, 0.64, 24.21], [2.25, 9.78, 22.82], [4.56, 8.12, 22.83], [4.59, 0.61, 21.5], [6.85, 8.97, 21.45], [4.56, 8.11, 20.06], [2.26, 9.76, 20.06], [0.05, 8.88, 18.76], [4.44, 0.71, 18.89]], "relaxed_positions_A": [[0.87, 9.72, 7.53], [2.59, 6.45, 7.39], [0.87, 3.46, 7.89], [2.6, 1.62, 8.35], [2.59, 8.32, 9.1], [0.86, 5.9, 9.23], [0.87, 2.66, 10.4], [2.59, 0.77, 10.69], [0.87, 7.8, 10.9], [2.59, 4.66, 11.05], [0.87, 2.55, 13.28], [2.59, 9.34, 13.48], [0.87, 6.36, 13.85], [2.56, 4.45, 14.12], [2.36, 1.3, 15.1], [0.81, 8.78, 15.25], [0.93, 5.51, 16.28], [2.57, 3.6, 16.68], [0.76, 0.66, 17.14], [2.62, 7.56, 16.65], [4.32, 9.72, 7.53], [6.04, 6.45, 7.39], [4.32, 3.46, 7.89], [6.05, 1.62, 8.35], [6.04, 8.32, 9.1], [4.31, 5.9, 9.23], [4.32, 2.66, 10.4], [6.05, 0.77, 10.69], [4.32, 7.8, 10.9], [6.05, 4.66, 11.05], [4.32, 2.5, 13.42], [6.1, 9.36, 13.37], [4.34, 6.29, 13.8], [6.1, 4.47, 14.13], [6.26, 1.29, 15.06], [4.48, 8.63, 15.12], [4.23, 5.52, 16.32], [6.02, 3.58, 16.54], [4.34, 0.62, 16.64], [6.02, 7.47, 16.91], [6.88, 1.29, 31.06], [4.58, 2.95, 30.99], [2.28, 2.13, 29.84], [6.88, 3.78, 29.85], [4.58, 2.96, 28.37], [6.88, 1.29, 28.43], [6.89, 3.78, 27.03], [2.27, 2.13, 27.03], [6.88, 1.29, 25.64], [4.58, 2.95, 25.64], [2.28, 2.12, 24.26], [6.88, 3.78, 24.26], [4.58, 2.95, 22.88], [6.89, 1.31, 22.86], [6.9, 3.77, 21.5], [2.28, 2.14, 21.47], [6.87, 1.32, 20.12], [4.55, 2.97, 20.08], [2.28, 2.06, 18.72], [6.85, 3.89, 18.83], [2.28, 4.62, 31.06], [6.88, 6.27, 30.99], [4.58, 5.45, 29.84], [2.28, 7.1, 29.85], [6.88, 6.28, 28.37], [2.28, 4.61, 28.43], [2.29, 7.1, 27.03], [4.57, 5.45, 27.03], [2.28, 4.61, 25.64], [6.88, 6.28, 25.64], [4.58, 5.45, 24.26], [2.28, 7.1, 24.26], [6.88, 6.28, 22.89], [2.28, 4.61, 22.86], [2.29, 7.09, 21.53], [4.55, 5.47, 21.54], [2.27, 4.61, 20.09], [6.88, 6.28, 20.13], [4.72, 5.34, 18.85], [2.18, 7.12, 18.9], [4.58, 7.94, 31.06], [2.28, 9.6, 30.99], [6.88, 8.77, 29.84], [4.58, 0.46, 29.85], [2.28, 9.6, 28.37], [4.58, 7.93, 28.43], [4.59, 0.46, 27.03], [6.88, 8.77, 27.03], [4.58, 7.94, 25.64], [2.28, 9.6, 25.64], [6.88, 8.77, 24.26], [4.58, 0.46, 24.26], [2.27, 9.6, 22.89], [4.58, 7.95, 22.87], [4.63, 0.41, 21.56], [6.88, 8.78, 21.48], [4.57, 7.92, 20.11], [2.27, 9.62, 20.14], [0.07, 8.73, 18.8], [4.46, 0.55, 18.98]], "largest_force_eV_per_A": 0.078}, "run_times": ["structure search with the learned potential PET-MAD and D3 (100 atoms): 246 s on 16 vCPUs (AMD EPYC).", "r²SCAN+rVV10 relaxation of a slab in our DFT code, 5 runs (40 to 100 atoms): 40 to 500 s each on 16 vCPUs (AMD EPYC, Intel Xeon).", "r²SCAN+rVV10 single point of a slab in our DFT code, 5 runs (40 to 100 atoms): 46 to 303 s each on 16 vCPUs (AMD EPYC)."]}